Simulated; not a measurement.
{"formula": "Mn12O7F17", "space_group": "P1", "property": "band gap and magnetic moments under pressure", "method": {"name": "r²SCAN+U (U = 1.7 eV on Mn), from cells of slightly less and more volume with the shape and atoms relaxed, at 0 K", "program": "dft", "known_error": "In our tests of r²SCAN on nine mostly stiff crystals without moments, the gap's dE/d ln V was on average 1.0 eV from the measured one and its dE/dP 7 meV per GPa, though a soft crystal's error per GPa can be many times that, and those tests say nothing of a magnet's slopes."}, "notes": ["The remaining notes are on the crystal's structure and ground state.", "In our tests on five chlorides and bromides, the gap in r²SCAN with a U was up to 1.5 eV too narrow. We have tested no fluoride, whose gap may be several eV too narrow.", "r²SCAN+U can choose the wrong magnetic order, or give one to a crystal that really has none."], "structure": {"cell": {"a": 4.758, "b": 5.691, "c": 15.574, "alpha": 88.52, "beta": 89.84, "gamma": 84.77}, "sites": [["Mn", "1a", 0, 0, 0], ["Mn", "1a", 0.0089, 0.3263, 0.5221], ["Mn", "1a", 0.0197, 0.9746, 0.6784], ["Mn", "1a", 0.0248, 0.285, 0.8519], ["Mn", "1a", 0.0223, 1.0018, 0.3414], ["Mn", "1a", 0.4852, 0.8106, 0.8403], ["Mn", "1a", 0.5092, 0.8252, 0.4981], ["Mn", "1a", 0.4956, 0.8399, 0.175], ["Mn", "1a", 0.5026, 0.5039, 0.3404], ["Mn", "1a", 0.5095, 0.4628, 0.0119], ["Mn", "1a", 0.5294, 0.4846, 0.6785], ["Mn", "1a", 0.9916, 0.2974, 0.1912], ["O", "1a", 0.211, 0.0496, 0.2383], ["O", "1a", 0.2413, 0.0431, 0.9089], ["O", "1a", 0.2854, 0.759, 0.3894], ["O", "1a", 0.3038, 0.7482, 0.7254], ["O", "1a", 0.7762, 0.2677, 0.2916], ["O", "1a", 0.7963, 0.2466, 0.633], ["O", "1a", 0.7926, 0.2494, 0.9477], ["F", "1a", 0.2219, 0.2719, 0.0856], ["F", "1a", 0.258, 0.0301, 0.5777], ["F", "1a", 0.2643, 0.2517, 0.7474], ["F", "1a", 0.2748, 0.2625, 0.4111], ["F", "1a", 0.2555, 0.7694, 0.0617], ["F", "1a", 0.2698, 0.5377, 0.9004], ["F", "1a", 0.283, 0.5408, 0.2333], ["F", "1a", 0.3226, 0.528, 0.5681], ["F", "1a", 0.7317, 0.7485, 0.9541], ["F", "1a", 0.746, 0.5315, 0.4434], ["F", "1a", 0.7551, 0.5065, 0.7894], ["F", "1a", 0.7472, 0.7627, 0.284], ["F", "1a", 0.7409, 0.5279, 0.1284], ["F", "1a", 0.7774, 0.74, 0.6116], ["F", "1a", 0.7704, 0.0376, 0.1046], ["F", "1a", 0.8129, -0.0028, 0.7858], ["F", "1a", 0.8274, 0.0287, 0.4525]], "relaxed_in": "r²SCAN+U (U = 1.7 eV on Mn)", "starting_structure": "a calculated one from the Materials Project"}, "values": {"gap_slope_with_pressure_meV_per_GPa": 14.4, "gap_slope_with_log_volume_eV": -1.44, "least_direct_gap_slope_with_log_volume_eV": -1.34, "log_moment_slope_with_log_volume": 0.12, "hydrostatic_bulk_modulus_GPa": 100}, "ground_state": {"method": "r²SCAN+U", "program": "dft", "energy_above_hull_meV_per_atom": 41, "band_gap_eV": 0.76, "magnetic_order": "antiferromagnetic"}, "notes_on_the_results": {"notes": ["With 2% less and more volume (steps of 0.02 in ln V), and the shape and atoms relaxed, in the same magnetic order, the pressure changes by +2.10 and −1.91 GPa, which is a bulk modulus of 100 GPa. Each 1% of volume changes a by 0.33%, b by 0.44% and c by 0.24%, and the angles too.", "The r²SCAN+U gap changes by +31 meV when squeezed and by −26 meV when stretched, so dE/d ln V is −1.44 eV and dE/dP is 14.4 meV per GPa.", "The least direct gap changes by +29 meV when squeezed and by −25 meV when stretched, so its dE/d ln V is −1.34 eV and its dE/dP is 13.4 meV per GPa.", "The integral of the spin density's size, which is 1.48 μB per atom, changes by −0.23% when squeezed and by +0.24% when stretched, so d ln m/d ln V is 0.12."]}, "run_times": {"this_property": ["r²SCAN+U relaxation in a fixed cell, 11 runs (72 atoms, 60 k-points, spin-polarised): from 16 min (4 steps) to 34 min (5 steps) on 16 vCPUs (Intel Xeon), summing to 4.1 h.", "r²SCAN+U single point with band energies, 3 runs (72 atoms, 60 k-points, bands at 30 k-points, spin-polarised): 5.1 to 8.7 min each on 16 vCPUs (Intel Xeon), summing to 21 min.", "Together these used 71 vCPU-hours."]}}